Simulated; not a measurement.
{"formula": "BaO", "space_group": "P6_3/mmc", "property": "phonon spectrum", "method": {"name": "harmonic phonons by finite displacements in r²SCAN+rVV10", "program": "The DFT code for the forces and phonopy 4.13 for the interpolation, with our own scripts for the force constants and sums", "known_error": "In our tests of r²SCAN on insulators without moments, the highest optical frequency at Γ, without any longitudinal shift, was typically 1.3% from the measured one (91 crystals) and the entropy at 298 K 1.2% (62), with nine in ten within about 6 and 4%, but one soft polar mode was 30% too low."}, "notes": ["The force constants are from frozen waves at 12 distinct wavevectors, on a superlattice that is at least 18 Å across.", "The LO–TO splitting is from Born charges and ε∞ found by perturbation theory with r²SCAN.", "The optical frequencies at Γ are without the shift of the longitudinal modes.", "The sums over the modes are given whether or not the crystal survives to each temperature, and leave out anharmonicity and thermal expansion.", "An instability between the calculated wavevectors could be missed, as could a weak one to a uniform strain.", "The Debye temperature is that of a Debye spectrum with the same mean frequency, and can lie far from the usual one, which rests on the sound waves.", "The dispersion's lines are in the reciprocal axes of the conventional cell, and run from Γ up to the wave that doubles the primitive cell. A point with * is interpolated, which is least sure for the lowest branches, and can make a real mode imaginary. At ζ = 0 the longitudinal modes have their shift for that direction.", "The remaining notes are on the crystal's structure and ground state.", "The gap in r²SCAN+rVV10 is typically 20 to 30% too narrow, by our tests."], "structure": {"cell": {"a": 4.519, "c": 5.552}, "sites": [["Ba", "2c", "1/3", "2/3", 0.25], ["O", "2d", "1/3", "2/3", 0.75]], "relaxed_in": "r²SCAN+rVV10", "starting_structure": "a calculated one from the Materials Project"}, "values": {"has_imaginary_modes": false, "highest_frequency_cm-1": 431, "optical_frequencies_at_gamma_cm-1": [76, 76, 123, 134, 165, 248, 248, 259, 259], "highest_longitudinal_frequency_at_gamma_cm-1": 431, "frequencies_at_zone_boundary_cm-1": {"M": [28, 75, 102, 106, 120, 141, 159, 165, 215, 216, 351, 362], "A": [57, 57, 57, 57, 111, 111, 261, 261, 261, 261, 328, 328], "L": [73, 73, 78, 78, 153, 153, 224, 224, 224, 224, 384, 384]}, "dispersion_cm-1": {"(ζ, 0, 0)": {"ζ = 0": [0, 0, 0, 76, 76, 123, 134, 165, 248, 248, 259, 431], "ζ = 1/8*": [8, 24, 41, 79, 91, 128, 131, 165, 242, 256, 264, 424], "ζ = 1/4": [18, 46, 78, 88, 115, 124, 140, 166, 232, 240, 295, 409], "ζ = 3/8*": [25, 65, 97, 108, 114, 134, 152, 167, 216, 228, 324, 388], "ζ = 1/2": [28, 75, 102, 106, 120, 141, 159, 165, 215, 216, 351, 362]}, "(ζ, ζ, 0)": {"ζ = 0": [0, 0, 0, 76, 76, 123, 134, 165, 248, 248, 259, 431], "ζ = 1/6*": [32, 53, 81, 104, 117, 121, 144, 167, 231, 239, 302, 400], "ζ = 1/4": [52, 74, 107, 107, 128, 131, 157, 166, 211, 220, 333, 375], "ζ = 1/3*": [63, 91, 91, 123, 123, 140, 163, 163, 191, 217, 356, 356], "ζ = 1/2": [28, 75, 102, 106, 120, 141, 159, 165, 215, 216, 351, 362]}, "(0, 0, ζ)": {"ζ = 0": [0, 0, 0, 76, 76, 134, 165, 248, 248, 259, 259, 391], "ζ = 1/8*": [17, 17, 35, 75, 75, 133, 189, 250, 250, 260, 260, 387], "ζ = 1/4": [32, 32, 67, 72, 72, 130, 239, 253, 253, 261, 261, 375], "ζ = 3/8*": [46, 46, 66, 66, 93, 123, 258, 258, 262, 262, 289, 356], "ζ = 1/2": [57, 57, 57, 57, 111, 111, 261, 261, 261, 261, 328, 328]}}, "density_of_states": {"bin_width_cm-1": 25, "percent_of_modes": [1, 4, 12, 12, 9, 11, 4, 4, 14, 10, 2, 1, 1, 2, 4, 6, 1, 0]}, "mean_frequency_cm-1": 178, "mean_frequency_by_element_cm-1": {"Ba": 101, "O": 255}, "debye_temperature_of_the_mean_frequency_K": 342, "widest_gap_cm-1": 0, "zero_point_energy_meV_per_atom": 33.2, "vibrational_free_energy_meV_per_atom": {"50 K": 32, "100 K": 28, "200 K": 7, "298 K": -23, "600 K": -160, "1000 K": -401}, "vibrational_entropy_J_per_K_mol_atoms": {"50 K": 4.7, "100 K": 12.8, "200 K": 25.6, "298 K": 34.5, "600 K": 51.2, "1000 K": 63.8}, "isochoric_heat_capacity_J_per_K_mol_atoms": {"50 K": 8.0, "100 K": 15.3, "200 K": 21.2, "298 K": 23.1, "600 K": 24.4, "1000 K": 24.8}, "isochoric_specific_heat_at_298_K_J_per_g_K": 0.301, "mean_on_site_force_constant_N_per_m": {"Ba": 103, "O": 68}, "rms_displacement_along_one_axis_at_298_K_Å": {"Ba": 0.111, "O": 0.131}, "rms_displacement_along_one_axis_at_0_K_Å": {"Ba": 0.039, "O": 0.07}, "rms_displacement_by_axis_at_298_K_Å": {"Ba": {"c": 0.095, "perpendicular to c": 0.118}, "O": {"c": 0.119, "perpendicular to c": 0.137}}}, "measured": ["Measured on BaO (rock salt, Fm-3m): Debye temperature 290.9 K (298 K, from elastic constants, Hill average of single-crystal elastic constants, ultrasonic pulse).", "Measured on BaO (rock salt, Fm-3m): Debye temperature 296.4 K (280 K, from elastic constants, Hill average of single-crystal constants).", "Measured on BaO (NaCl type, Fm-3m): Debye temperature 291 K (from elastic constants).", "Measured on BaO (Fm-3m): heat capacity 47.78 J/(mol K).", "Measured on BaO (Fm-3m): heat capacity 11.34 cal/(mol K), or 23.72 J/(K·mol of atoms) (298 K).", "Measured on BaO (Fm-3m): highest zone-centre phonon 146 cm⁻¹ (infrared TO mode).", "Measured on BaO (phase not stated): standard entropy 16.8 cal/(mol K) (298 K, nonstoichiometric phase).", "Measured on BaO (Fm-3m): standard entropy 72.09 J/(mol K), or 36.05 J/(K·mol of atoms) (298.15 K).", "Measured on BaO (cubic, Fm-3m): zone-centre LO phonon 425 cm⁻¹.", "Measured on BaO (Fm-3m): zone-centre LO phonon 440 cm⁻¹."], "ground_state": {"method": "r²SCAN+rVV10", "program": "dft", "energy_above_hull_meV_per_atom": 69, "magnetic_order": "none"}, "notes_on_the_results": {"notes": ["The zone's boundary is listed only where a wave doubles the cell. The softest mode there has 87% of its kinetic energy on Ba and 13% on O, and moves the atoms mostly perpendicular to c. O moves furthest.", "The spectrum has no gap wider than 6 cm⁻¹.", "The remaining notes are on the crystal's structure and ground state.", "The crystal's relaxation began in space group P6_3mc with 4 atoms in the primitive cell, and ended within 0.03 Å of the higher symmetry of space group P6_3/mmc.", "The crystal lies 69 meV per atom above another structure of this formula, a measured one (COD 9008599) in space group Fm-3m."]}, "run_times": {"this_property": ["r²SCAN+rVV10 single point, 5 runs (4 atoms, 384 k-points): 8 to 20 s each on 4 vCPUs (AMD EPYC), summing to 75 s.", "r²SCAN+rVV10 single point, 24 runs: from 10 s (8 atoms, 192 k-points) to 23 s (16 atoms, 96 k-points) on 16 vCPUs, summing to 6.0 min.", "r²SCAN DFPT permittivity and Born charges with their ground state (4 atoms, 180 k-points, further k-points of its own for the field's response): 15 s on 4 vCPUs (AMD EPYC).", "phonopy, phonon spectrum and thermal properties from given force constants (4 atoms): 2 s on 4 vCPUs (Intel Xeon).", "phonopy, phonon density of states from given force constants (4 atoms): 2 s on 4 vCPUs (Intel Xeon).", "phonopy, phonon dispersion from given force constants (4 atoms): 1 s on 4 vCPUs (Intel Xeon).", "Together these used 1.7 vCPU-hours."]}}